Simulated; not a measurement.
{"formula": "ScIn2CrO6", "space_group": "R3", "property": "band gap and magnetic moments under pressure", "method": {"name": "r²SCAN+U (U = 1 eV on Cr), from cells of slightly less and more volume with the shape and atoms relaxed, at 0 K", "program": "dft", "known_error": "In our tests of r²SCAN on nine mostly stiff crystals without moments, the gap's dE/d ln V was on average 1.0 eV from the measured one and its dE/dP 7 meV per GPa, though a soft crystal's error per GPa can be many times that, and those tests say nothing of a magnet's slopes."}, "notes": ["The remaining notes are on the crystal's structure and ground state.", "In our tests on oxides, the gap in r²SCAN with a U missed measured ones by 0.5 eV on average, and was about as often too wide as too narrow.", "r²SCAN+U can choose the wrong magnetic order, or give one to a crystal that really has none."], "caution": "Some of these results are doubtful; see the notes after them.", "values": {"gap_slope_with_pressure_meV_per_GPa": 3.7, "gap_slope_with_log_volume_eV": -0.69, "least_direct_gap_slope_with_log_volume_eV": -1.01, "log_moment_slope_with_log_volume": 0.19, "hydrostatic_bulk_modulus_GPa": 186}, "structure": {"cell": {"a": 5.332, "c": 14.174}, "sites": [["Sc", "3a", 0, 0, 0], ["In", "3a", 0, 0, 0.2127], ["In", "3a", 0, 0, 0.7185], ["Cr", "3a", 0, 0, 0.5075], ["O", "9b", 0.0116, 0.6329, 0.7696], ["O", "9b", 0.0216, 0.3021, 0.5993]], "relaxed_in": "r²SCAN+U (U = 1 eV on Cr)", "starting_structure": "a calculated one from the Alexandria database"}, "ground_state": {"method": "r²SCAN+U", "program": "dft", "energy_above_hull_meV_per_atom": 54, "band_gap_eV": 2.42, "magnetic_order": "antiferromagnetic"}, "notes_on_the_results": {"notes": ["With 2% less and more volume (steps of 0.02 in ln V), and the shape and atoms relaxed, in the same magnetic order, the pressure changes by +3.87 and −3.57 GPa, which is a bulk modulus of 186 GPa. Each 1% of volume changes a by 0.26% and c by 0.48%.", "The r²SCAN+U gap changes by +12 meV when squeezed and by −16 meV when stretched, so dE/d ln V is −0.69 eV and dE/dP is 3.7 meV per GPa.", "The least direct gap changes by +18 meV when squeezed and by −22 meV when stretched, so its dE/d ln V is −1.01 eV and its dE/dP is 5.4 meV per GPa.", "The integral of the spin density's size, which is 0.32 μB per atom, changes by −0.37% when squeezed and by +0.39% when stretched, so d ln m/d ln V is 0.19.", "A slope of under 1 eV in the volume is within the method's error, so even its sign is unsure."]}, "run_times": {"this_property": ["r²SCAN+U relaxation in a fixed cell, 9 runs (20 atoms, 168 k-points, spin-polarised): from 61 s (2 steps) to 1.8 min (5 steps) on 16 vCPUs (Intel Xeon), summing to 13 min.", "r²SCAN+U single point with band energies, 3 runs (20 atoms, 168 k-points, spin-polarised): from 44 s (bands at 65 k-points) to 65 s (bands at 95 k-points) on 16 vCPUs (Intel Xeon), summing to 2.8 min.", "Together these used 4.1 vCPU-hours."]}}